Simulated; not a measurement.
{"film": "amorphous In–Ti oxide (In:Ti = 5:1)", "defect": "one added H", "series": "Added H atoms in amorphous In–Ti oxide (In:Ti = 5:1), from site to site", "method": "Plane-wave PAW DFT in our DFT code, at the one k-point (¼, ¼, ¼) and at the film's own fixed lattice. r²SCAN found the structures, with the middle of a smooth cutoff at 330 eV in the searches and then at 540 eV. HSE06, DD-PBE0 and HISS are single points at those structures, at 510 eV. DD-PBE0 has 1/ε∞ = 0.24 of exact exchange, by the film's calculated ε∞, and HISS is a double range-separated hybrid. An even number of electrons was relaxed without spin, and then tested for a lower magnetic state in r²SCAN, but in the hybrids' single points only at saddles with a narrow gap, and where Ti has about a fifth or more of r²SCAN's highest filled level. \"HSE06, relaxed\" is no single point, but has each structure converged again in HSE06. At each charge DFT relaxed starting structures about the site, and for a full shell that stayed there a learned potential proposed more. The lowest form at the site was taken, which needn't be the lowest in the cell. Where hops were searched, it then settled, step by step, into any lower minimum that it reaches with its electrons kept, either over less than 0.2 eV or, if that minimum is no hop away, by a way no higher than its lowest hop. Values are for the settled form unless they say otherwise. No search was made for single electrons on one or two Ti ions, which r²SCAN may not hold. H was searched throughout one sphere, of radius 3.5 Å about an O, so its forms lie at different places. At +1 it's a hydroxyl. At −1 it was searched as H⁻ on metal, and separately as a hydroxyl beside two electrons that metals trap within 4.2 Å of the H, and a level takes the lower of those in each method unless it says otherwise. That second search mostly began by drawing two metals together as the O between them made way, or by making room for a lone pair on any Sn, Sb or Ge. It had no learned potential, hops or settling, so how fast its form arises is unknown, and charge 0 wasn't started from it. A formation energy has the Fermi level at the conduction edge, counts O from ½O₂ and H from ½H₂ at rest, and has Kumagai and Oba's correction for a charge's images. A level (q/q′) is the Fermi level at which those charges tie. Levels are counted from the same method's conduction edge in the perfect cell, with its atoms at rest, so a negative one is in the gap and a positive one in the band. That edge is at Γ, from a 2×2×2 mesh. Electrons that spread over more than a quarter of the atoms are the band's, and give no value. Atoms' shares and charges, lengths and harmonic wavenumbers are r²SCAN's. A free energy adds the ideal gas and three modes for each atom that comes or goes, and no other change in the film's vibrations or edges. To see whether the glass itself had relaxed, each full shell's form was undone, with any missing O put back in the best of up to 25 holes. A form one hop away wasn't, and may include such a gain. It's the end of one of the lowest few hops, and others may end lower. A metal counts as bonded to O and to H within 2.65 and 2.45 Å for In and 2.55 and 2.3 Å for Ti. A bond to O is broken or made if it passes that by 0.15 Å on both sides. Coordinates are in Å from the O, the vacant site, the H or the middle of two H.", "film's_making": "The film is modelled by 6 cubic and periodic cells of 155 atoms, with no surface and no hydrogen of their own. They're fully oxidised (In at +3, Ti at +4), so no cation dopes them, and they have no carriers. A learned potential cooled each from a melt, at 30 K/ps from 1,900 to 700 K, at no pressure. Its cations began mixed at random, and cells so small can't show whether they would separate. 1 more of this film's cells was dropped for beginning to crystallise. r²SCAN relaxed the cells to zero pressure, though a cube keeps a shear stress, mostly of 1 to 2 GPa, and aged them: it put a vacancy (neutral, and +2) or a proton at each O, or a hydride beside each metal atom, relaxed, undid that and relaxed again, and kept forms that were over 0.04 eV lower with no O–O or metal–metal bond. A wider search can still find lower ones. A sputtered or ALD film isn't made so, and its structure may differ.", "known_errors": "A random sample of defects was repeated, across some tens of amorphous oxides of In or Sn with various other cations. At the same structures, 34 r²SCAN levels differed in VASP by 0.03 eV, and 70 formation energies by 0.05 (root mean squares; 2 and 4% of the gap). From each method's conduction edge, 136 levels lay on average 0.53 eV higher in r²SCAN than in the RPA with G₀W₀'s edge, and 0.38 higher in HSE06 (20 and 14% of G₀W₀'s gap). DD-PBE0's and HISS's differed from the RPA's by 2 and 4% of it (root mean squares), though their gaps are 19 and 23% wider. None of those was a one-electron level, or that of a hydroxyl's own search. At 16 sites in ten oxides with other cations than In, Ga and Zn, about 50% more starts were added to r²SCAN's search for a hydroxyl at −1. Fourteen kept their energy within 0.05 eV. One came out 0.09 eV higher, and one 0.74 lower, which lowers its level by about a third of r²SCAN's gap. The following tests are of the same methods in amorphous In–Ga–Zn oxides. At 34 sites r²SCAN's search was repeated with twice the effort and another seed. Of their 60 forms, 49 kept their energy within 0.05 eV. Seven came out lower, by up to 0.4 eV (about 30% of r²SCAN's gap), and four higher, by up to 0.75. Forms in five compositions were relaxed again in cells eight times as large, in r²SCAN at the lower cutoff and with no new search. Some bare vacancies then gave their electrons to the band, and fell by 0.4 to 1.5 eV (30% of r²SCAN's gap or more), so the small cell can hold forms that a film wouldn't. They were all three neutral ones whose filled level lay within 0.3 eV of the conduction edge, three of 13 from there to 0.7, and seven of nine at +1 within 0.6, but none of 13 deeper forms. With electrons kept at the defect, 39 levels moved by 0.05 eV (root mean square; 4% of that gap), and 81 formation energies by 0.06, but 20 others, in which more than five atoms move over 0.5 Å, by 0.18 (15%). Those tests were made before the hydroxyl was searched at −1. With about twice the starts its energy stayed within 0.05 eV at 17 of 24 sites, fell at six, by up to 0.3 eV (about 25% of r²SCAN's gap), and rose at one, by 0.4. A site then also starts from the whole cell's other minima, which lowered about one in eight, by a median of 0.3 eV and up to 1.2. Others may be missed by as much. In cells eight times as large, 20 forms with two electrons trapped beside one H were relaxed again too. Five of the nine whose filled level lay over r²SCAN's conduction edge or within 0.3 eV of it gave them to the band, but none of 11 deeper ones. With their electrons kept, their levels moved by 0.05 eV (root mean square; 3% of r²SCAN's gap). With the hydroxyl, 13 r²SCAN levels differed in VASP by 0.02 eV (2% of the gap), and 11 lay on average 0.57 eV over the RPA's, HSE06's 0.36 over, DD-PBE0's 0.04 under and HISS's 0.06 over (19, 12, 1 and 2% of G₀W₀'s gap). The correction for images puts its whole charge at the H, which by a model of two point charges lowers its level by about 0.02 eV.", "lab_check": "Nothing that this method gives for defects in this film has been checked against measurements. Against six measured amorphous oxides with Sn or Mg, HSE06's gaps were on average 31% too narrow, and HISS's and DD-PBE0's 12 and 15% off (root mean squares). What follows is of the same method in oxides of In, Ga and Zn alone. We found no measured thermodynamic level or formation energy of this defect in an amorphous film, so those and their trends with composition are unchecked. r²SCAN and HSE06 make H a shallow donor in crystalline ZnO, In₂O₃ and β-Ga₂O₃, as H or muonium is observed to be, while DD-PBE0 and HISS put its (+1/−1) level 0.3 eV under β-Ga₂O₃'s conduction edge. In dense amorphous InGaZnO₄ each method makes the lowest H⁺ stabler than the lowest H⁻ up to the conduction edge, in all eight cells, and in HSE06 no neutral atom was stable at any of 58 sites, as measured carriers and muons imply. A hydroxyl beside two trapped electrons, which was searched after that check, is stabler than the cell's lowest H⁺ at the edge in one of them in DD-PBE0 and HISS, and in none in r²SCAN or HSE06. With no bar set, H⁻'s filled level there (at the 50 or so sites where it stood out from the valence band) was on average 27% shallower in HSE06 than a measured state that grows with H but may be OH's, and 3 to 6% deeper in HISS and DD-PBE0. Five of hydrogen's harmonic wavenumbers in crystalline ZnO and In₂O₃ were 5.3% from measured ones in r²SCAN (root mean square, with the stretches' anharmonicity taken out), which just misses our bar of 5%. HSE06's gap of amorphous InGaZnO₄ is 21% under measured ones, and DD-PBE0's and HISS's are 8 to 9% over.", "cell": {"atoms": "In50 Ti10 O95", "side_Å": 12.6, "film's_density_g/cm³": 6.37}, "site": "cell 4, site 81, an O that was chosen at random, apart from its cell's others", "cell's_gap_eV": {"r²SCAN": 1.74, "HSE06": 2.7, "DD-PBE0": 3.32, "HISS": 3.63, "HSE06, relaxed": 2.75}, "calculated_static_permittivity_in_the_correction": 18.1, "charges": [{"charge": "+1", "starting_structures": "60, of which 12 went to another place or bonding", "hydrogen_is": "a hydroxyl", "hydrogen": [{"nearest_O_Å": 0.995, "next_O_Å": 1.7, "between_those_O_Å": 2.66, "nearest_O's_metals": "In at 2.15 Å (5 O), In at 2.21 Å (5 O), In at 2.26 Å (7 O)", "Bader_charge_e": 0.6}], "from_the_chosen_site_Å": 2.69, "film's_change": {"furthest_move": "In by 0.62 Å", "move_over_0.5_Å": "1 In", "bonds_broken": "2 In–O", "bonds_made": "2 In–O"}, "atoms_within_3.5_Å_xyz": "H 0.00 0.00 0.00; O -0.52 0.84 -0.12; O 0.75 -1.49 -0.36; In -0.53 0.55 -2.25; Ti -1.05 -2.13 -0.08; O 0.55 -0.16 2.39; In 0.66 1.91 1.49; O -1.51 -1.20 -1.74; O -2.33 -1.10 1.01; In -2.54 1.00 0.77; O 1.65 2.27 -0.56; In 1.76 -1.82 1.59; O -0.40 -2.64 1.74; In 2.18 -1.44 -2.02; O 1.43 0.39 -2.96; O -1.43 2.45 1.81; O 3.37 -0.27 -0.57", "H's_wavenumbers_cm⁻¹": [3095, 1155, 1002], "formation_energy_eV": {"r²SCAN": -0.17, "HSE06": -0.08, "DD-PBE0": 0.21, "HISS": 0.25, "HSE06, relaxed": -0.02}, "of_which_the_images'_correction_in_r²SCAN_eV": 0.09, "a_lower_form_one_hop_away": {"hop": "the proton moves to another O", "barrier_in_r²SCAN_eV": 0.49, "formation_energy_eV": {"r²SCAN": -0.47, "HSE06": -0.36, "DD-PBE0": -0.07, "HISS": -0.09, "HSE06, relaxed": -0.32}}, "to_add_for_a_free_energy_eV": {"for its H, against 0.05 bar of H₂": {"100 °C": 0.44, "250 °C": 0.57}}}, {"charge": "0", "searched_without": "any start from the hydroxyl beside trapped electrons, which with one electron may be a form too, and the lowest", "starting_structures": "2, of which 2 gave electrons to the conduction band", "no_form": "r²SCAN found none here, and the hybrids weren't tried."}, {"charge": "−1", "searched_as": "H⁻ on metal", "starting_structures": "45, of which 9 went to another place or bonding and 6 gave electrons to the conduction band", "hydrogen_is": "H on metal", "hydrogen": [{"nearest_O_Å": 2.621, "its_metals": "In at 1.75 Å (4 O)", "Bader_charge_e": -0.39}], "from_the_chosen_site_Å": 4.31, "film's_change": {"furthest_move": "O by 1.67 Å", "move_over_0.5_Å": "4 O and 2 In", "bonds_broken": "2 In–O", "bonds_made": "6 In–O and 1 Ti–O"}, "atoms_within_3.5_Å_xyz": "H 0.00 0.00 0.00; In 0.27 -0.53 1.65; O -2.39 1.07 0.07; In -1.69 0.75 -1.96; In 2.59 -0.80 -0.65; O 2.28 -1.10 1.34; O -0.36 2.48 -1.39; O 2.10 0.73 -1.94; O -1.71 -1.43 -2.09; O 1.46 -2.60 -0.70; O -1.60 -0.88 2.53; O 1.24 0.88 2.95; In -3.08 -0.56 1.21; O 0.39 -2.68 2.14", "H's_wavenumbers_cm⁻¹": [1682, 625, 402], "highest_filled_Kohn–Sham_level_with_over_8%_on_H,_where_near_or_over_the_valence_edge_eV": {"HSE06": -2.49, "DD-PBE0": -3.11, "HISS": -3.37, "HSE06, relaxed": -2.52}, "formation_energy_eV": {"r²SCAN": 1.26, "HSE06": 1.13, "DD-PBE0": 0.85, "HISS": 0.68, "HSE06, relaxed": 1.14}, "of_which_the_images'_correction_in_r²SCAN_eV": 0.05}, {"charge": "−1", "searched_as": "a hydroxyl beside two trapped electrons", "starting_structures": "90, of which 44 gave electrons to the conduction band, 18 went to another place or bonding and 5 trapped their charge elsewhere in the film", "hydrogen_is": "a hydroxyl", "hydrogen": [{"nearest_O_Å": 1.013, "next_O_Å": 1.46, "between_those_O_Å": 2.45, "nearest_O's_metals": "Ti at 2.12 Å (6 O), In at 2.17 Å (6 O), In at 2.20 Å (4 O)", "Bader_charge_e": 0.61}], "trapped_electrons": {"of_the_highest_filled_level": "In with 4 O has 24% (and gains 0.75 e), In with 4 O has 15% (and gains 0.38 e)", "closest_of_those_metals": "In–In at 2.86 Å, against 3.54 in the perfect film"}, "from_the_chosen_site_Å": 2.74, "film's_change": {"furthest_move": "O by 1.56 Å", "move_over_0.5_Å": "6 O, 3 In and 1 Ti", "bonds_broken": "5 In–O and 1 Ti–O", "bonds_made": "7 In–O and 2 Ti–O"}, "atoms_within_3.5_Å_xyz": "H 0.00 0.00 0.00; O -0.02 1.01 -0.03; O 0.04 -1.42 -0.30; In 0.93 -1.48 1.70; O 2.42 0.04 -0.59; Ti -1.86 -1.72 -0.04; In -1.44 1.29 -1.67; O -0.28 0.21 2.56; Ti 1.92 1.84 -0.29; In 1.27 -1.06 -2.10; O -2.12 -0.74 -1.67; In -0.34 2.24 1.73; O 0.37 0.76 -2.88; O -1.21 -2.25 1.83; O 1.80 2.04 1.60; O 0.63 3.05 -0.93; O -3.05 -0.62 0.99", "H's_wavenumbers_cm⁻¹": [2696, 1226, 1088], "trapped_electrons'_Kohn–Sham_level_eV": {"r²SCAN": -0.88, "HSE06": -1.45, "DD-PBE0": -2.06, "HISS": -1.98, "HSE06, relaxed": -1.48}, "formation_energy_eV": {"r²SCAN": 1.22, "HSE06": 1.04, "DD-PBE0": 0.75, "HISS": 0.8, "HSE06, relaxed": 1.04}, "of_which_the_images'_correction_in_r²SCAN_eV": 0.03, "relaxed_at_+1,_in_r²SCAN_at_the_lower_cutoff": {"over_the_form_given_at_+1_eV": 0.2, "film's_furthest_atom_from_its_first_place_Å": 0.93}}], "level_(+1/−1)_from_the_conduction_edge_eV": {"r²SCAN": 0.7, "HSE06": 0.56, "DD-PBE0": 0.27, "HISS": 0.22, "HSE06, relaxed": 0.53}, "that_level_with_each_form_at_−1_eV": {"searched as H⁻ on metal": {"r²SCAN": 0.71, "HSE06": 0.61, "DD-PBE0": 0.32, "HISS": 0.22, "HSE06, relaxed": 0.58}, "searched as a hydroxyl beside two trapped electrons": {"r²SCAN": 0.7, "HSE06": 0.56, "DD-PBE0": 0.27, "HISS": 0.28, "HSE06, relaxed": 0.53}}, "that_level_with_the_lower_forms_one_hop_away_eV": {"r²SCAN": 0.84, "HSE06": 0.7, "DD-PBE0": 0.41, "HISS": 0.38, "HSE06, relaxed": 0.68}, "stable_charge_at_the_conduction_edge,_before_any_hop": {"r²SCAN": "+1", "HSE06": "+1", "DD-PBE0": "+1", "HISS": "+1", "HSE06, relaxed": "+1"}, "those_methods_agree_on_it": true, "notes": ["In the first form at −1, it settled outside the places or the bonding that were searched, and the values are for where it went.", "In the first form at −1, the film doesn't go back once the defect is undone, but in r²SCAN stays 0.29 eV over where it began.", "In the second form at −1, the film doesn't go back once the defect is undone, but in r²SCAN stays 1.98 eV over where it began."], "note_on_the_runs": "A run of rough relaxations has up to four, with the time of all and the steps of the longest.", "run_times": ["rough r²SCAN relaxations of a search, in our DFT code, 61 runs (155 to 156 atoms): 79 to 1,602 s each on 4 vCPUs (AMD EPYC, AMD EPYC 9755, Intel Xeon).", "relaxations with a learned potential, and not DFT, 2 runs (156 atoms): 6 s each on one shared H100.", "r²SCAN relaxation and single point, in our DFT code, 6 runs (155 to 156 atoms): 207 to 752 s each on 8 vCPUs (AMD EPYC, AMD EPYC 9755, Intel Xeon).", "single points in HSE06, DD-PBE0, HISS, with the search for lower states, in our DFT code, 4 runs (155 to 156 atoms): 41 to 44 s each on one H100.", "HSE06 relaxation and single point, in our DFT code, 4 runs (155 to 156 atoms): 22 to 25 s each on one H100.", "r²SCAN force constants by finite differences, in our DFT code, 3 runs (156 atoms): 202 to 740 s each on 8 vCPUs (AMD EPYC 9755).", "the molecule H₂ in each method, in our DFT code (2 atoms): 312 s on 8 vCPUs (Intel Xeon).", "single points in r²SCAN, HSE06, DD-PBE0, HISS, with the search for lower states, in our DFT code (155 atoms): 114 s on one H100.", "single points in HSE06, with the search for lower states, in our DFT code (155 atoms): 37 s on one H100."]}